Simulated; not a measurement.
{"formula": "Sc5PtGa4", "space_group": "P4/mmm", "property": "Bader charges", "method": {"name": "r²SCAN, with Bader's analysis of the density", "program": "our DFT code", "known_error": "In our tests on over 100 crystals, our DFT code's and VASP's mean charges of an element differed by 0.01 e in the median, and by about 0.3 e at most, in perchlorates, where our DFT code's match a calculation with all the electrons."}, "notes": ["Sites are numbered by element in the order of the structure's list, and are given only where an element's atoms differ by 0.05 e or more.", "A Bader charge is not an oxidation state: in a salt it's usually smaller, and in an alloy it also counts how the atoms share the space.", "Our own script averages the atoms' charges, and gives any maximum of the density on a bond between two like atoms of a non-metal or metalloid to those atoms.", "Electrons between the atoms, as in an electride, count as an atom's unless the density has a maximum there.", "The values leave out spin–orbit coupling."], "values": {"mean_charges_e": {"Sc": 1.45, "Pt": -1.91, "Ga": -1.33}, "charges_of_unlike_sites_e": {"Sc1": 1.37, "Sc2": 1.38, "Sc3": 1.56, "Ga1": -1.37, "Ga2": -1.3}, "mean_basin_volumes_Å3": {"Sc": 11.7, "Pt": 26.8, "Ga": 24.8}}, "structure": {"cell": {"a": 3.347, "c": 16.475}, "sites": [["Sc", "1a", 0, 0, 0], ["Sc", "2g", 0, 0, 0.2025], ["Sc", "2g", 0, 0, 0.4045], ["Pt", "1d", 0.5, 0.5, 0.5], ["Ga", "2h", 0.5, 0.5, 0.1012], ["Ga", "2h", 0.5, 0.5, 0.3029]], "relaxed_in": "r²SCAN", "starting_structure": "a calculated one from the Alexandria database"}, "ground_state": {"method": "r²SCAN", "program": "our DFT code", "energy_above_hull_meV_per_atom": 47, "magnetic_order": "none"}, "run_times": {"this_property": ["Our DFT code, r²SCAN single point with Bader charges (10 atoms, 484 k-points): 23 s on 4 vCPUs (AMD EPYC)."]}}